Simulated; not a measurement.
{"formula": "Cu2GeSe3", "space_group": "Imm2", "property": "a calculation that gave no result", "of": {"calculation": "HSE06 with spin–orbit coupling"}, "method": {"name": "HSE06 with spin–orbit coupling, for the crystal as relaxed in r²SCAN", "program": "dft"}, "notes": ["The remaining notes are on the crystal's structure and ground state.", "r²SCAN puts Cu's and Ag's filled d levels too high, so such a compound's gap is typically 0.6 to 1.1 eV too narrow, and can close."], "structure": {"cell": {"a": 3.986, "b": 11.728, "c": 5.537}, "sites": [["Cu", "4d", 0, 0.3327, 0], ["Ge", "2a", 0, 0, 0.0292], ["Se", "2b", 0, 0.5, 0.2548], ["Se", "4d", 0, 0.1698, 0.2629]], "relaxed_in": "r²SCAN", "starting_structure": "a calculated one from the Materials Project"}, "ground_state": {"method": "r²SCAN", "program": "dft", "energy_above_hull_meV_per_atom": 12, "magnetic_order": "none"}, "notes_on_the_results": {"notes": ["It could not be settled whether the bands cross in HSE06."]}, "run_times": {"this_calculation": ["r²SCAN+SOC single point with band energies (6 atoms, 192 k-points, with a search for the band edges): 96 s on 16 vCPUs (Intel Xeon).", "HSE06+SOC single point with band energies, 6 runs (6 atoms, 135 k-points): from 5.2 min (bands at 4 k-points) to 28 min (bands at 7 k-points) on 16 vCPUs, summing to 79 min.", "Together these used 22 vCPU-hours."]}}